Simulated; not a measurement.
{"formula": "Nb4Ru5Al", "space_group": "P4/mmm", "property": "orbital make-up of the electronic states", "method": {"name": "r²SCAN, with Löwdin's projections of the states", "program": "our DFT code", "known_error": "In our tests on 61 crystals, our DFT code and VASP agreed within 0.05 eV on a centre and 1 point on a share nine times in ten, but another choice of orbitals often changes a share by 10 to 60% of itself, and typically moves a centre by 0.1 eV, or by 0.3 for an early metal's d and 0.7 for a metal's p."}, "notes": ["Our DFT code projects the states on free atoms' orbitals, made orthogonal by Löwdin's method, and our own script averages over energy, so counts and shares are approximate.", "A shell's centre is the mean energy of the middle 80% of its filled states, over all its element's atoms, and its marks are the means around their 10% and 90% points. Its count includes its share of the bonds, so a formally empty shell has one too.", "Energies are from the Fermi level, and states are counted down to −12 eV, or −17 for Nb 4d and Al 3p. A shell may have gaps between its marks, so its centre is a mean and needn't be a level. Weight in a distant band can pull a mark far out, and the centre too.", "Densities of states are of both spins, and are converged to about 5%, except beside narrow peaks and in dips. Those at the Fermi level are averaged over about 0.1 eV, so beside a steep edge they take in its tail.", "The rest of the states lies in shells that aren't named, such as most elements' outer s, or in no orbital, as between the atoms. Most metals' empty p shells aren't projected on, so their neighbours' counts and shares take in part of that weight."], "caution": "The crystal's structure or ground state is in some doubt; see the notes after the results.", "structure": {"cell": {"a": 3.083, "c": 16.118}, "sites": [["Nb", "2g", 0, 0, 0.1042], ["Nb", "2g", 0, 0, 0.3103], ["Ru", "1c", 0.5, 0.5, 0], ["Ru", "2h", 0.5, 0.5, 0.2121], ["Ru", "2h", 0.5, 0.5, 0.407], ["Al", "1b", 0, 0, 0.5]], "relaxed_in": "r²SCAN", "starting_structure": "a calculated one from the Alexandria database"}, "values": {"filled_shells": {"Nb 4d": {"electrons_per_atom": 4.0, "centre_eV": -3.39, "lower_mark_eV": -5.3, "upper_mark_eV": -0.8}, "Ru 4d": {"electrons_per_atom": 7.3, "centre_eV": -3.27, "lower_mark_eV": -5.1, "upper_mark_eV": -1.4}, "Al 3p": {"electrons_per_atom": 2.1, "centre_eV": -4.11, "lower_mark_eV": -7.1, "upper_mark_eV": -1.3}}, "states_at_the_fermi_level_per_eV_per_atom": 0.68, "mean_states_per_eV_per_atom_in_ranges_from_the_fermi_level": {"−1.5 to 0 eV": 0.46, "−0.3 to 0 eV": 0.59, "0 to 0.3 eV": 0.95, "0 to 1.5 eV": 1.2}, "shares_at_the_fermi_level_percent": {"Nb 4d": 52, "Ru 4d": 38, "Al 3p": 2, "the rest": 8}, "states_at_the_fermi_level_per_eV_per_atom_of_its_element": {"Nb 4d": 0.88, "Ru 4d": 0.53, "Al 3p": 0.13}}, "ground_state": {"method": "r²SCAN", "program": "our DFT code", "energy_above_hull_meV_per_atom": 90, "magnetic_order": "ferromagnetic", "kind_of_order_is_decided_in_this_method": false}, "notes_on_the_results": {"notes": ["Within 1.5 eV of the Fermi level the density of states, per eV and atom and averaged over about 0.1 eV, is highest (1.41) at +1.45 eV. Within 1.5 eV of the Fermi level it is lowest (0.28) at −0.85 eV.", "The remaining notes are on the crystal's structure and ground state.", "The magnetic order is undecided, since the lowest states are too close to rank with confidence. DFT often gives a metal weak moments that the real one lacks, so this one's may not be real.", "The ground state leaves out spin–orbit coupling, which is strong on Ru, and can change or remove the moments, and with them the order and any gap."]}, "run_times": {"this_property": ["Our DFT code, r²SCAN single point with density of states (10 atoms, 432 k-points, 1,764-point k-mesh for the density of states, spin-polarised): 45 s on 16 vCPUs (AMD EPYC)."]}}